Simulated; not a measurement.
{"title": "HCl breaking the Si–Si back bond of (*Si)₂SiF₂, on Si(100)-(2×1), with one F on each dimer atom (after 1 F₂)", "sort": "cleavage of a back bond", "process": "chemical etching, by neutral molecules or atoms in a vacuum, with no ions, light or solvent", "equation": "(*Si)₂SiF₂ + HCl(g) → (*Si)SiClF₂ + *SiH", "notation": "A star marks an atom that is bound to the rest of the solid, a dot a dangling bond, and (g) one molecule or atom in the gas.", "surface": "Si(100)-(2×1), with one F on each dimer atom. The surface had already been through (*Si)₂(*SiF)SiF + F₂(g) → (*Si)₂SiF₂ + *SiF₂. Each earlier step gave the lowest such product that a search found, whatever its barrier.", "molecules": ["HCl, hydrogen chloride"], "series": [{"series": "A molecule breaks one of a surface atom's bonds (the proton's relay: none; the surface: Si(100)-(2×1), with one F on each dimer atom; the site: 1; the bond: to *Si (a back bond); the atom's end groups: F₂; the atom's bonds to the solid: 2; the earlier steps: 1 × F₂)", "what_changes": "the etchant", "here": "HCl"}, {"series": "A molecule breaks one of a surface atom's bonds (the etchant: HCl; the proton's relay: none; the atom's end groups: F₂; the atom's bonds to the solid: 2; the earlier steps: 1 × F₂; the kind of bond: one to the solid)", "what_changes": "the surface and its site", "here": "Si(100)-(2×1), with one F on each dimer atom; site 1; (*Si)₂SiF₂; bond to *Si (a back bond)"}, {"series": "A molecule breaks one of a surface atom's bonds (the etchant: HCl; the proton's relay: none; the surface: Si(100)-(2×1), with one F on each dimer atom; the site: 1; the atom's end groups at first: F; the kind of bond: one to the solid; the earlier steps' gas: F₂)", "what_changes": "the number of earlier steps on that atom", "here": "1, (*Si)₂SiF₂, bond to *Si (a back bond)"}], "method": {"slab": "The slab was cut from the bulk crystal, with 7 atomic layers and an H-capped back. The lowest 2 layers and their H are held. For this record DFT relaxed all but the 32 held atoms of the slab's 82 (Si₅₆H₁₆F₁₀), in a periodic cell of 10.87 by 10.87 Å at 90° (1.18 nm²) that is 25 Å high. The cell's sides and the held atoms' places were set beforehand, with our DFT code, another plane-wave PAW code.", "dft": "Plane-wave PAW DFT in VASP 6.6.1, with a cutoff of 500 eV, a 2×2 mesh of k-points shifted from Γ by 0.5 and 0.5 of a step, Gaussian smearing of 0.01 eV and a dipole correction. Each gas is one molecule in a box, at the same cutoff. The PAW datasets are VASP's Cl_h, F_GW_new, H_GW and Si, whose projectors are applied in real space on slabs. Structures were converged on r²SCAN+rVV10's own forces, to 0.03 eV/Å unless a doubt says otherwise, by our optimiser, in which a learned potential only chooses the next point. Each energy is then a single point from a fresh start, with its total moment held at a whole number. Where a closed shell on a slab had orbitals that polarise easily, or a narrow gap, a start with opposed moments was tried too, and a triplet if that won, if the gap was narrow or, in r²SCAN+rVV10, if one atom had filled and empty levels close together. A molecule with a small gap was tried at other total moments. Other methods began from r²SCAN+rVV10's moments, and on a slab kept an open shell's total. The lowest state is given, and that search can miss a lower one. The values in HSE06-D3(BJ), rev-vdW-DF2 and RPBE are such single points on r²SCAN+rVV10's structures, and not those methods' own minima or saddles. RPBE has no dispersion term, so can put a state that dispersion binds, as it does a large adsorbed molecule, far too high. Short launches in RPBE start each run, seed its spins, and print the charges of r²SCAN+rVV10's orbitals, which they then hold still. Their energies and forces, of which VASP can warn, aren't used. HSE06's exact exchange is on VASP's coarser grid (PRECFOCK = Fast), which by an estimate puts about 1% of such cases off by 0.02 to 0.05 eV, or over 10% of a small value.", "search": "Paths were searched with the potential PET-MAD (PET-MAD-S 1.6, learned from r²SCAN without spin), with D3(BJ) added. From 2 choices of reacting atoms it relaxed 80 poses with the bonds half made, tried to climb from 5 of them to saddles, and drove the bonds from 26 other starts, and found 0 paths. 2 of the lowest paths were then tried in DFT. The record gives one that runs downhill from the gas if there is one, and otherwise the lowest, preferring those without side reactions. Each saddle has a negative curvature in DFT, and was followed down on both sides. A lower path, or another reaction altogether, may exist. Any barrier between the gas and the path's start wasn't searched for in DFT. Beside those counts, a second search from 24 new starts, with another learned potential, offered DFT two further paths. The path that is given came from it. The lowest product was also sought by a second search, from new starts.", "clusters": "A value “on a cluster” is the slab's in HSE06-D3(BJ), plus the named method's less HSE06-D3(BJ)'s on H13ClF2Si6, which is cut from each structure around the reacting atoms, with H on its 12 cut bonds. A gas is its own cluster. Those runs are PySCF's, all-electron and scalar-relativistic (X2C), with density fitting and no counterpoise correction. The functionals are in x2c-TZVPPall with added diffuse functions, and the VV10 and rVV10 terms are evaluated on densities that were converged without them. CCSD(T) is on restricted Hartree–Fock orbitals in x2c-TZVPPall, with a frozen core, and without the empty natural orbitals that MP2 and HSE06 hardly fill. MP2 adds those orbitals and the step to x2c-QZVPPall with diffuse functions, without extrapolating. Whatever the cluster leaves out, such as most of a molecule's binding by dispersion, stays the hybrid's. As a test of the cut, the change from r²SCAN+rVV10 to HSE06-D3(BJ) in the barrier differs by 0.01 eV between cluster and slab, or 0% of that value. In six steps of deposition, ωB97M-V's values on a cluster lay a mean 0.07 eV (6%) from its values on the whole slab in our DFT code, mostly binding more, and 0.19 eV (25%) for one adsorption.", "zero_point_terms": "They are harmonic, from the vibrations of 10 atoms at and around the reacting bonds, with all the others held. DFT's are from central differences of 0.03 Å, which soften the turning of an X–H, so that a free H₂'s or HF's reads up to about 200i cm⁻¹. "}, "known_errors": ["Where 17 saddles from the same search were set against experiments, mostly for small molecules on silicon and metals, r²SCAN+rVV10's energy from the gas was off by 0.38 eV on average (70% of their mean size), and too low in 16. Against seven measured activation energies of eliminations from silanes, halodisilanes and germanes in the gas, r²SCAN+rVV10 with zero-point terms was off by 0.18 eV on average (8%), and missed our mark on the changes between like reactions (0.28 eV off, or about 100% of their mean size). On those molecules ωB97M-V (7%) and CCSD(T) (5%) met our marks. The highest step of one atom's removal didn't predict the measured activation energies of eight whole etches of Si and SiO₂, and missed our mark. Three of those, all by halogens or their atoms, had a stage for which no path to a stable product was found, and the other five were off by 0.8 eV on average (about 80%). These checks, and any counts of repeated searches, are from calculations in our DFT code, another code. The quickest 26 of 28 steps that were searched afresh in both codes had the same sort of outcome, though in one a search found only a part of the path. Their r²SCAN+rVV10 barriers and other energies differed by a mean 0.018 eV (under 2%), and by at most 0.05 eV but for two reaction energies (0.13 and 0.28 eV), whose searches probably found different products. The other 2 weren't compared.", "In a random 44 steps with a whole barrier, a harder search from another seed moved that by a mean 0.04 eV (3%), and lowered no highest saddle by over 0.05 eV, but in two it found only a barrier 0.3 or 0.5 eV (5 or 48%) higher. Of eight with a partial or stray path, it lowered one by 1.05 eV (75% of those barriers' mean). Of 11 with no barrier, it gave a saddle in one. ", "Energies are electronic ones, extrapolated to no smearing, with no zero-point, thermal or entropy terms and no spin–orbit coupling. They hold for this slab and coverage, and the slab's size wasn't varied for this case.", "A surface that earlier steps prepared may not be in its lowest form. "], "reacting_bonds": {"mechanism_searched": "The reacting Si atom gains Cl, and the Si atom from which it parts gains H.", "site_and_mechanism": "directly", "bonds_to_form": ["Si49–Cl83", "Si48–H84"], "bonds_to_break": ["Cl83–H84", "Si49–Si48"]}, "outcome": "One saddle was found on the path.", "values": [{"quantity": "barrier", "definition": "The energy of the saddle less that of the path's start.", "eV": {"r²SCAN+rVV10": 1.68, "CCSD(T) on a cluster": 2.16, "HSE06-D3(BJ)": 1.84, "rev-vdW-DF2": 1.59, "RPBE": 1.72, "ωB97M-V on a cluster": 2.06}, "agreement": "The slab's 3 methods with dispersion span 0.25 eV, or 15% of r²SCAN+rVV10's value.", "zero_point_term_to_add_eV": {"r²SCAN+rVV10": -0.1}}, {"quantity": "saddle's energy from the gas", "definition": "The energy of the saddle less that of the reactants apart. It's negative where the saddle lies below the gas's level.", "eV": {"r²SCAN+rVV10": 1.46, "CCSD(T) on a cluster": 1.98, "HSE06-D3(BJ)": 1.65, "rev-vdW-DF2": 1.41, "RPBE": 1.93, "ωB97M-V on a cluster": 1.87}, "agreement": "The slab's 3 methods with dispersion agree on the sign, and span 0.24 eV, or 16% of r²SCAN+rVV10's value. RPBE, without dispersion, has the same sign as r²SCAN+rVV10.", "zero_point_term_to_add_eV": {"r²SCAN+rVV10": -0.07}}, {"quantity": "reverse barrier", "definition": "The energy of the saddle less that of the path's end.", "eV": {"r²SCAN+rVV10": 2.27, "CCSD(T) on a cluster": 2.73, "HSE06-D3(BJ)": 2.32, "rev-vdW-DF2": 2.1, "RPBE": 2.12, "ωB97M-V on a cluster": 2.7}, "agreement": "The slab's 3 methods with dispersion span 0.22 eV, or 10% of r²SCAN+rVV10's value.", "zero_point_term_to_add_eV": {"r²SCAN+rVV10": -0.13}}, {"quantity": "largest rise", "definition": "Each method's own largest rise from one state to a later one, between the reactants and the products, among the states that it calculated. In r²SCAN+rVV10 it's from the path's start to the saddle.", "eV": {"r²SCAN+rVV10": 1.68, "CCSD(T) on a cluster": 2.16, "HSE06-D3(BJ)": 1.84, "rev-vdW-DF2": 1.59, "RPBE": 1.93, "ωB97M-V on a cluster": 2.06}, "agreement": "The slab's 3 methods with dispersion span 0.25 eV, or 15% of r²SCAN+rVV10's value.", "zero_point_term_to_add_eV": {"r²SCAN+rVV10": -0.1}}, {"quantity": "adsorption energy", "definition": "The energy of the path's start less that of the reactants apart. It's negative where the gas binds, before it reacts. Only places near the reacting sites were searched.", "eV": {"r²SCAN+rVV10": -0.22, "CCSD(T) on a cluster": -0.18, "HSE06-D3(BJ)": -0.19, "rev-vdW-DF2": -0.18, "RPBE": 0.21, "ωB97M-V on a cluster": -0.19}, "agreement": "The slab's 3 methods with dispersion agree on the sign, and span 0.04 eV, or 18% of r²SCAN+rVV10's value. RPBE, without dispersion, has the opposite sign to r²SCAN+rVV10.", "zero_point_term_to_add_eV": {"r²SCAN+rVV10": 0.04}}, {"quantity": "reaction energy", "definition": "The energy of the path's end less that of the reactants apart. It's negative where the step releases energy. The product is the minimum in which this path ends, and may not be the lowest.", "eV": {"r²SCAN+rVV10": -0.81, "CCSD(T) on a cluster": -0.75, "HSE06-D3(BJ)": -0.68, "rev-vdW-DF2": -0.68, "RPBE": -0.19, "ωB97M-V on a cluster": -0.83}, "agreement": "The slab's 3 methods with dispersion agree on the sign, and span 0.13 eV, or 16% of r²SCAN+rVV10's value. RPBE, without dispersion, has the same sign as r²SCAN+rVV10.", "zero_point_term_to_add_eV": {"r²SCAN+rVV10": 0.07}}], "rate_constants": {"about": "log₁₀ of rates in s⁻¹ over one saddle at one site, by harmonic transition-state theory. Each takes its method's energies, and r²SCAN+rVV10's quantum vibrations of the atoms that the zero-point terms cover, with those under 50 cm⁻¹ raised to that. The spread is that of the methods with dispersion. It isn't the whole error, since tunnelling, other paths, anharmonic motion and the other atoms' entropy are left out. None is given where a barrier is too low for the theory, or from a molecule that the method binds by under 3kT. They haven't been checked against measurements, and aren't rates of growth or etching.", "tables": [{"of": "From the gas over the saddle. It's for a free site and an ideal gas at 1 Torr, and holds while adsorbed molecules mostly desorb again. None is given where they would mostly fill the site.", "rates": [{"celsius": 25, "log10_per_second": {"r²SCAN+rVV10": -20.8, "CCSD(T) on a cluster": -29.7, "HSE06-D3(BJ)": -23.9, "rev-vdW-DF2": -19.9, "RPBE": -28.8, "ωB97M-V on a cluster": -27.7}, "spread_in_decades": 9.8}, {"celsius": 250, "log10_per_second": {"r²SCAN+rVV10": -10.6, "CCSD(T) on a cluster": -15.7, "HSE06-D3(BJ)": -12.4, "rev-vdW-DF2": -10.1, "RPBE": -15.2, "ωB97M-V on a cluster": -14.6}, "spread_in_decades": 5.6}, {"celsius": 600, "log10_per_second": {"r²SCAN+rVV10": -5.0, "CCSD(T) on a cluster": -8.0, "HSE06-D3(BJ)": -6.1, "rev-vdW-DF2": -4.7, "RPBE": -7.8, "ωB97M-V on a cluster": -7.4}, "spread_in_decades": 3.3}]}, {"of": "From the path's start over the saddle. The molecule can desorb instead, so this doesn't rank gases by how readily they react.", "rates": [{"celsius": 25, "log10_per_second": {"r²SCAN+rVV10": -14.8, "CCSD(T) on a cluster": -23.0, "HSE06-D3(BJ)": -17.5, "rev-vdW-DF2": -13.4, "RPBE": null, "ωB97M-V on a cluster": -21.3}, "spread_in_decades": 9.6}, {"celsius": 250, "log10_per_second": {"r²SCAN+rVV10": -3.4, "CCSD(T) on a cluster": -8.1, "HSE06-D3(BJ)": -4.9, "rev-vdW-DF2": -2.6, "RPBE": null, "ωB97M-V on a cluster": -7.1}, "spread_in_decades": 5.5}]}, {"of": "Backwards from the path's end over the saddle.", "rates": [{"celsius": 25, "log10_per_second": {"r²SCAN+rVV10": -23.4, "CCSD(T) on a cluster": -31.2, "HSE06-D3(BJ)": -24.2, "rev-vdW-DF2": -20.4, "RPBE": -20.8, "ωB97M-V on a cluster": -30.7}, "spread_in_decades": 10.8}, {"celsius": 250, "log10_per_second": {"r²SCAN+rVV10": -7.6, "CCSD(T) on a cluster": -12.0, "HSE06-D3(BJ)": -8.1, "rev-vdW-DF2": -5.9, "RPBE": -6.1, "ωB97M-V on a cluster": -11.7}, "spread_in_decades": 6.1}, {"celsius": 600, "log10_per_second": {"r²SCAN+rVV10": 0.9, "CCSD(T) on a cluster": -1.8, "HSE06-D3(BJ)": 0.6, "rev-vdW-DF2": 1.9, "RPBE": 1.8, "ωB97M-V on a cluster": -1.6}, "spread_in_decades": 3.7}]}]}, "notes": ["A separate search over sites and conformers found no product of this equation alone that lies more than 0.05 eV below this path's."], "states": {"about": "All of these are r²SCAN+rVV10's, unless a key names another method. An atom's number is its place in the cell, and a bonded neighbour is any atom within about 1.3 times the sum of the covalent radii, which at a saddle can be a mere contact. Energies count from the surface before the step, with any arriving gas far away. An imaginary wavenumber is from DFT's curvature along a direction that the optimiser's model gave, so its size is roughly a lower limit. Stiff vibrations are the harmonic ones above 1300 cm⁻¹, of the atoms around the reacting bonds alone. A slab's gap and edges are those of the whole thin slab at its k-points, surface states and underside included, so they aren't the material's own. Those points omit Γ, so they can overstate even the slab's gap, and serve only to compare states. Where a molecule has no bound empty level, its LUMO is a state of its box. The dipole is the whole cell's, and is positive where its positive end is on top. Bader's charges are left out where their basins were doubtful, and on a slab with covalent bonds between like atoms, where their signs can mislead. Hirshfeld's are on another scale, and are usually several times smaller. ", "in_order": [{"state": "the surface before the step", "is": "a minimum", "lengths_Å": {"Si49–Si48": 2.34}, "bonded_neighbours_Å": {"Si48": "Si49 2.34, Si36 2.35, Si56 2.36, Si33 2.37", "Si49": "F81 1.58, F73 1.60, Si48 2.34, Si41 2.35"}, "hirshfeld_charges_e": {"Si48": -0.02, "Si49": 0.34}, "gap_eV": {"r²SCAN+rVV10": 1.45, "HSE06-D3(BJ)": 1.91}, "band_edges_from_the_vacuum_eV": {"r²SCAN+rVV10": {"highest_filled": -6.76, "lowest_empty": -5.31}, "HSE06-D3(BJ)": {"highest_filled": -7.11, "lowest_empty": -5.2}}, "dipole_e_Å": -1.03}, {"state": "the arriving gas", "is": "a molecule of HCl", "lengths_Å": {"Cl83–H84": 1.28}, "stiff_vibrations_per_cm": [2979], "bonded_neighbours_Å": {"Cl83": "H84 1.28", "H84": "Cl83 1.28"}, "hirshfeld_charges_e": {"Cl83": -0.11, "H84": 0.11}, "homo_lumo_gap_eV": {"r²SCAN+rVV10": 7.79, "HSE06-D3(BJ)": 8.3}}, {"state": "the path's start", "is": "a minimum", "energy_eV": -0.22, "lengths_Å": {"Si49–Cl83": 3.6, "Si48–H84": 4.34, "Cl83–H84": 1.28, "Si49–Si48": 2.35}, "stiff_vibrations_per_cm": [2945], "bonded_neighbours_Å": {"Si48": "Si49 2.35, Si56 2.36, Si36 2.37, Si33 2.37", "Si49": "F81 1.58, F73 1.61, Si41 2.34, Si48 2.35", "Cl83": "H84 1.28", "H84": "Cl83 1.28"}, "hirshfeld_charges_e": {"Si48": -0.02, "Si49": 0.33, "Cl83": -0.06, "H84": 0.1}, "gap_eV": {"r²SCAN+rVV10": 1.46, "HSE06-D3(BJ)": 1.92}, "dipole_e_Å": -0.94}, {"state": "the saddle", "is": "a saddle", "energy_eV": 1.46, "lengths_Å": {"Si49–Cl83": 2.34, "Si48–H84": 1.81, "Cl83–H84": 1.54, "Si49–Si48": 2.76}, "angles_deg": {"H84–Cl83–Si49": 60, "Si48–Si49–Cl83": 81, "Cl83–H84–Si48": 171, "Si49–Si48–H84": 48}, "imaginary_wavenumber_per_cm": 705, "bonded_neighbours_Å": {"Si48": "H84 1.81, Si36 2.37, Si33 2.38, Si56 2.40, Si49 2.76", "Si49": "F81 1.60, F73 1.60, Cl83 2.34, Si41 2.39, Si48 2.76", "Cl83": "H84 1.54, Si49 2.34", "H84": "Cl83 1.54, Si48 1.81"}, "hirshfeld_charges_e": {"Si48": -0.01, "Si49": 0.35, "Cl83": 0.01, "H84": 0.01}, "gap_eV": {"r²SCAN+rVV10": 1.27, "HSE06-D3(BJ)": 1.7}, "dipole_e_Å": -0.97}, {"state": "the path's end", "is": "a minimum", "energy_eV": -0.81, "lengths_Å": {"Si49–Cl83": 2.0, "Si48–H84": 1.49, "Cl83–H84": 3.29, "Si49–Si48": 3.79}, "stiff_vibrations_per_cm": [2163], "bonded_neighbours_Å": {"Si48": "H84 1.49, Si36 2.33, Si56 2.33, Si33 2.36", "Si49": "F81 1.59, F73 1.60, Cl83 2.00, Si41 2.35", "Cl83": "Si49 2.00", "H84": "Si48 1.49"}, "hirshfeld_charges_e": {"Si48": 0.05, "Si49": 0.39, "Cl83": -0.04, "H84": -0.08}, "gap_eV": {"r²SCAN+rVV10": 1.57, "HSE06-D3(BJ)": 2.03}, "dipole_e_Å": -0.93}]}, "structures": {"about": "Positions in Å of the reacting groups and the atoms that hold them, with the vacuum along +z. The minima and saddles are r²SCAN+rVV10's. The slab is periodic in its plane, so two bonded atoms may be printed a cell apart.", "the path's start": "Si33 -0.03 5.42 12.46; Si36 2.74 2.76 12.32; Si41 4.16 6.78 13.68; Si48 1.37 4.03 13.78; Si49 2.61 5.62 14.99; Si56 0.49 2.17 14.94; F73 1.58 6.81 15.34; F81 3.18 5.13 16.38; Cl83 -0.01 5.42 17.46; H84 -0.35 4.22 17.76", "the saddle": "Si33 0.00 5.43 12.49; Si36 2.74 2.76 12.34; Si41 4.14 6.76 13.72; Si48 1.43 4.06 13.82; Si49 2.79 5.82 15.45; Si56 0.44 2.14 14.87; F73 1.58 6.87 15.48; F81 3.82 6.26 16.60; Cl83 1.80 4.49 17.10; H84 1.58 4.17 15.62", "the path's end": "Si33 0.02 5.45 12.45; Si36 2.72 2.67 12.22; Si41 4.16 6.88 13.80; Si48 1.41 3.96 13.65; Si49 2.85 6.76 15.75; Si56 0.51 2.22 14.93; F73 1.32 6.41 15.48; F81 2.80 8.31 16.11; Cl83 3.44 5.76 17.38; H84 2.50 4.61 14.44"}, "run_times": ["search for the lowest product with the learned potential PET-MAD and D3(BJ), 2 runs (82 to 84 atoms): 148 to 252 s each on 16 vCPUs (AMD EPYC, Intel Xeon).", "relaxations with the learned potential PET-MAD and D3(BJ) (82 atoms): 197 s on 8 vCPUs (AMD EPYC).", "search for the step's paths with the learned potential PET-MAD and D3(BJ) (84 atoms): 3,390 s on 16 vCPUs (AMD EPYC).", "starts for a second search with the learned potential PET-MAD and D3(BJ) (84 atoms): 301 s on 8 vCPUs (AMD EPYC).", "searches for saddles and their ends with a learned potential, and not DFT (84 atoms): 28 s on one shared H100.", "single points on a second search's paths with the learned potential PET-MAD and D3(BJ) (84 atoms): 35 s on 4 vCPUs (AMD EPYC).", "first guesses at the step's saddles with the learned potential PET-MAD and D3(BJ) (84 atoms): 254 s on 16 vCPUs (AMD EPYC).", "relaxations with a learned potential, and not DFT (84 atoms): 51 s on one shared H100.", "checks of the proposed structures with the learned potential PET-MAD and D3(BJ) (84 atoms): 20 s on 8 vCPUs (AMD EPYC).", "single points of a molecule or a capped cluster in HSE06-D3(BJ), ωB97M-V, r²SCAN+rVV10, in a triple-zeta basis, in PySCF, 5 runs (2 to 22 atoms): 6 to 207 s each on 8 vCPUs (AMD EPYC).", "CCSD(T) of a molecule or a capped cluster in a triple-zeta basis, with MP2 in a quadruple-zeta one, in PySCF, 4 runs (20 to 22 atoms): 614 to 1,671 s each on 16 vCPUs (AMD EPYC, Intel Xeon).", "CCSD(T) of a molecule or a capped cluster in a triple-zeta basis, with MP2 in a quadruple-zeta one, in PySCF (2 atoms): 8 s on 8 vCPUs (AMD EPYC)."]}